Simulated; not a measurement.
{"formula": "BiCu3Se3", "space_group": "R-3", "property": "electric field gradients and quadrupole couplings", "method": {"name": "r²SCAN", "program": "dft", "known_error": "In our tests on 74 crystals, 83 quadrupole couplings of various elements lay typically 10% from the measured ones, and within 25% four times in five, though small ones can be far off."}, "notes": ["The gradients are for atoms at rest. Vzz is the tensor's principal value of largest size. A coupling is the size of eQVzz/h, for the isotope's tabulated quadrupole moment Q (Stone, IAEA, INDC(NDS)-0833, 2021, and for Bi arXiv:2503.19488). The gradients are calculated with harder PAW data than usual, which can change the gradients at elements other than Bi by about a tenth.", "Spin–orbit coupling is left out, which can move the gradients at and beside Bi. In our tests it moved some heavy elements' by next to nothing, and Bi's in Bi₂Se₃ by over half.", "The remaining notes are on the crystal's structure and ground state.", "The ground state's two gaps alone don't show whether spin–orbit coupling has inverted the bands.", "r²SCAN puts Cu's and Ag's filled d levels too high, so such a compound's gap is typically 0.6 to 1.1 eV too narrow, and can close.", "With spin–orbit coupling a gap in r²SCAN is usually too narrow, unless the bands are inverted, so it needn't be nearer the real one than the gap without."], "caution": "Some of these results are doubtful; see the notes after them.", "values": {"sites": {"Bi": {"Vzz_1e21_V_per_m2": 7.35, "asymmetry": 0.0, "Vzz_axis": "along c", "isotope": "209Bi", "quadrupole_coupling_size_MHz": 75.0, "highest_NQR_line_MHz": 12.5}, "Cu": {"Vzz_1e21_V_per_m2": -2.71, "asymmetry": 0.9, "isotope": "63Cu", "quadrupole_coupling_size_MHz": 14.4, "highest_NQR_line_MHz": 8.13}, "Se": {"Vzz_1e21_V_per_m2": -11.4, "asymmetry": 0.7}}}, "structure": {"cell": {"a": 7.018, "c": 20.697}, "sites": [["Bi", "6c", 0, 0, 0.1538], ["Cu", "18f", 0.0098, 0.2996, 0.9612], ["Se", "18f", 0.0052, 0.3554, 0.0803]], "relaxed_in": "r²SCAN", "starting_structure": "a calculated one from the Alexandria database"}, "ground_state": {"method": "r²SCAN", "program": "dft", "energy_above_hull_meV_per_atom": 67, "magnetic_order": "none"}, "notes_on_the_results": {"notes": ["By Löwdin's projections, Bi's p orbital along the axis of Vzz holds 0.80 electrons, and the two across it 0.80 each on average. These counts move charge from anions to cations, so they compare only between sites with like neighbours, and to about 0.03 electron. In our tests an imbalance of under 0.2 electron followed the gradient poorly.", "Where the asymmetry is near 1, Vzz's sign and axis say little.", "The remaining notes are on the crystal's structure and ground state.", "Another structure of this formula, one built by analogy in space group P2_12_12_1, lies 17 meV per atom below the crystal."]}, "run_times": {"this_property": ["r²SCAN single point with electric field gradients (14 atoms, 162 k-points, 800 eV cutoff): 75 s on 4 vCPUs (Intel Xeon).", "r²SCAN single point (14 atoms, 162 k-points): 49 s on 4 vCPUs (Intel Xeon).", "Together these used 8.3 vCPU-minutes."]}}